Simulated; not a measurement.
{"formula": "Sc8C3O3N", "space_group": "R-3m", "property": "electric field gradients and quadrupole couplings", "method": {"name": "r²SCAN", "program": "dft", "known_error": "In our tests on 74 crystals, 83 quadrupole couplings of various elements lay typically 10% from the measured ones, and within 25% four times in five, though small ones can be far off."}, "notes": ["The gradients are for atoms at rest. Vzz is the tensor's principal value of largest size. A coupling is the size of eQVzz/h, for the isotope's tabulated quadrupole moment Q (Stone, IAEA, INDC(NDS)-0833, 2021). A site's number counts its element's sites in the structure's order."], "caution": "Some of these results are doubtful; see the notes after them.", "values": {"sites": {"Sc1": {"Vzz_1e21_V_per_m2": 1.13, "asymmetry": 0.0, "Vzz_axis": "along c", "isotope": "45Sc", "quadrupole_coupling_size_MHz": 6.01, "highest_NQR_line_MHz": 1.29}, "Sc2": {"Vzz_1e21_V_per_m2": 2.11, "asymmetry": 0.52, "Vzz_axis": "at 16° to its shortest bond (to N)", "isotope": "45Sc", "quadrupole_coupling_size_MHz": 11.2, "highest_NQR_line_MHz": 2.33}, "C": {"Vzz_1e21_V_per_m2": 0.57, "asymmetry": 0.25}, "O": {"Vzz_1e21_V_per_m2": -1.42, "asymmetry": 0.42, "isotope": "17O", "quadrupole_coupling_size_MHz": 0.878, "highest_NQR_line_MHz": 0.255}, "N": {"Vzz_1e21_V_per_m2": 0.66, "asymmetry": 0.0, "isotope": "14N", "quadrupole_coupling_size_MHz": 0.327, "highest_NQR_line_MHz": 0.245}}}, "structure": {"cell": {"a": 6.473, "c": 15.752}, "sites": [["Sc", "6c", 0, 0, 0.2467], ["Sc", "18h", 0.1645, 0.8355, 0.579], ["C", "9d", 0.5, 0, 0.5], ["O", "9e", 0.5, 0, 0], ["N", "3b", 0, 0, 0.5]], "relaxed_in": "r²SCAN", "starting_structure": "a calculated one from the Alexandria database"}, "ground_state": {"method": "r²SCAN", "program": "dft", "energy_above_hull_meV_per_atom": 17, "magnetic_order": "none"}, "notes_on_the_results": {"notes": ["At C, O and N, a coarser mesh of k-points may change the gradient by up to a quarter, or by 0.04 × 10²¹ V/m² where it is small."]}, "run_times": {"this_property": ["r²SCAN single point with electric field gradients, 2 runs (15 atoms): 5 s (8×8×8 k-mesh) and 11 s (1,024 k-points) on 16 vCPUs (AMD EPYC)."]}}